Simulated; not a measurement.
{"formula": "CaMg3(CO3)4", "space_group": "R32", "property": "effective masses", "method": {"name": "r²SCAN without spin–orbit coupling or phonons, as the bare bands' conductivity masses, averaged over each edge's carriers at 300 K", "program": "The DFT code and BoltzTraP2 26.3.1"}, "notes": ["A carrier's mass is the harmonic mean over directions.", "The distance to the next band is the least at one k-point, among the states within 0.1 eV of the edge.", "A density-of-states mass gives the effective density of states at 300 K, and can lie under the conductivity mass where a band isn't parabolic.", "Values are capped at 50 mₑ. A heavier mass is only rough, and the interpolation's noise can make it far too light.", "Coordinates of k are in the reciprocal axes of the conventional cell.", "The remaining notes are on the crystal's structure and ground state.", "The gap in r²SCAN is typically 20 to 30% too narrow, by our tests."], "caution": "Some of these results are doubtful; see the notes after them.", "values": {"electron_mass_mₑ": 1.7, "electron_masses_by_direction_mₑ": {"in the ab plane": 1.6, "along c": 2.1}, "electron_density_of_states_mass_mₑ": 2.5, "effective_density_of_conduction_states_at_300_K_per_cm3": 9.9e+19, "conduction_bottom_at": "near k = (0, 0.01, 0.7)", "distance_to_the_next_conduction_band_eV": 0.11, "hole_mass_mₑ": "over 50", "hole_masses_by_direction_mₑ": {"in the ab plane": 43, "along c": "over 50"}, "hole_density_of_states_mass_mₑ": 29, "effective_density_of_valence_states_at_300_K_per_cm3": 3.9e+21, "valence_top_at": "Γ", "distance_to_the_next_valence_band_eV": 0.35}, "structure": {"cell": {"a": 9.506, "c": 7.773}, "sites": [["Ca", "3a", 0, 0, 0], ["Mg", "9d", 0.5439, 0, 0], ["C", "3b", 0, 0, 0.5], ["C", "9e", 0.4553, 0, 0.5], ["O", "9e", 0.5909, 0, 0.5], ["O", "9e", 0.8649, 0, 0.5], ["O", "18f", 0.0106, 0.2088, 0.1826]], "relaxed_in": "r²SCAN", "starting_structure": "a measured one from the Crystallography Open Database"}, "ground_state": {"method": "r²SCAN", "program": "dft", "energy_above_hull_meV_per_atom": 5, "magnetic_order": "none"}, "notes_on_the_results": {"notes": ["Holes, whose edge lies at Γ: 42.8 mₑ in the ab plane and 560 along c, with a harmonic mean of 62. Their density-of-states mass, with all bands and valleys, is 28.7 mₑ. At the edge's own wavevector, the next band lies 0.39 eV lower. Among the states within 0.1 eV of the edge, that vertical distance falls to about 0.35 eV."], "on_the_method": {"known_error": "We have no test on bands as narrow as its holes', whose masses depend strongly on the functional, and whose real carriers often hop as small polarons, while in our tests the electrons' masses of 12 semiconductors were 8% off HSE06's."}}, "run_times": {"this_property": ["r²SCAN single point with band energies, 3 runs (20 atoms, 54 k-points): from 5 s (bands at 1 k-point) to 31 s (bands at 44 k-points) on 4 vCPUs, summing to 52 s.", "r²SCAN single point with band energies, 3 runs (20 atoms, 54 k-points): from 23 s (bands at 190 k-points) to 31 s (bands at 320 k-points) on 16 vCPUs (AMD EPYC), summing to 81 s.", "BoltzTraP2, band interpolation and Boltzmann transport (20 atoms, 5 bands, 212 irreducible k-points): 5 s on 4 vCPUs (Intel Xeon).", "Together these used 25 vCPU-minutes."]}}